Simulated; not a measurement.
{"formula": "Sr4ZnAl3", "space_group": "Pmm2", "property": "Bader charges", "method": {"name": "r²SCAN, with Bader's analysis of the density", "program": "our DFT code", "known_error": "In our tests on over 100 crystals, our DFT code's and VASP's mean charges of an element differed by 0.01 e in the median, and by about 0.3 e at most, in perchlorates, where our DFT code's match a calculation with all the electrons."}, "notes": ["Sites are numbered by element in the order of the structure's list, and are given only where an element's atoms differ by 0.05 e or more.", "A Bader charge is not an oxidation state: in a salt it's usually smaller, and in an alloy it also counts how the atoms share the space.", "Our own script averages the atoms' charges, and gives any maximum of the density on a bond between two like atoms of a non-metal or metalloid to those atoms.", "Electrons between the atoms, as in an electride, count as an atom's unless the density has a maximum there."], "structure": {"cell": {"a": 4.585, "b": 4.977, "c": 11.652}, "sites": [["Sr", "1a", 0, 0, 0], ["Sr", "1b", 0, 0.5, 0.4952], ["Sr", "1c", 0.5, 0, 0.7116], ["Sr", "1d", 0.5, 0.5, 0.2134], ["Zn", "1a", 0, 0, 0.3094], ["Al", "1b", 0, 0.5, 0.7976], ["Al", "1c", 0.5, 0, 0.4028], ["Al", "1d", 0.5, 0.5, 0.9143]], "relaxed_in": "r²SCAN", "starting_structure": "a calculated one from the Alexandria database"}, "values": {"mean_charges_e": {"Sr": 1.27, "Zn": -1.7, "Al": -1.13}, "charges_of_unlike_sites_e": {"Al1": -1.3, "Al2": -0.74, "Al3": -1.34}, "mean_basin_volumes_Å3": {"Sr": 24.6, "Zn": 42.0, "Al": 41.8}}, "ground_state": {"method": "r²SCAN", "program": "our DFT code", "energy_above_hull_meV_per_atom": 42, "magnetic_order": "none"}, "run_times": {"this_property": ["Our DFT code, r²SCAN single point with Bader charges (8 atoms, 336 k-points): 34 s on 4 vCPUs (AMD EPYC)."]}}